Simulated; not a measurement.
{"material": "amorphous Si₅₈Al₄₂ oxynitride with 49% N", "family": "silicate glasses and oxynitrides", "design": {"base": "Si", "second": "Al", "second_percent": 42, "third": null, "third_percent": 0, "fourth": null, "fourth_percent": 0, "nitrogen": 49}, "nominal_atomic_percent": {"Al": 17.23, "N": 28.9, "O": 30.08, "Si": 23.79}, "method": "One cell of this glass, which learned potentials quenched from the melt and DFT then relaxed. One cell's values scatter about the glass's. Springs kept the hot anions from pairing. So fast a quench leaves more disorder than a real glass has, and the composition may really crystallise or unmix. VASP then calculated the cells in r²SCAN+rVV10 at one k-point, without spin. A cell counts as relaxed if no force is over 0.15 eV/Å. A learned potential proposes how the ions follow a strain or a field, and directions in which it slides are pinned. That can leave one cell's modulus a fifth too high. The moduli are Voigt's averages, an upper bound. Neighbours are counted within 1.32 times the cation's usual distance to its three nearest anions, and their means are over the cations. The mean bond length averages each kind of bond's median. The formation energy is from the elements' crystals and molecules, whose runs had their own cutoff and k-meshes, with no correction. The electrons' responses are plain r²SCAN's. The spectrum is of independent electrons on a finer mesh, with the empty bands raised by HSE06's shift. Tauc's line is fitted where α is 30,000 to 200,000 per cm, and no gap is given where it ends well below the cells' lowest transitions. The index is at 633 nm, from ε∞ in a finite field, with that spectrum's dispersion.", "check_against_measurements": {"summary": "Against measurements on dense films and bulk glasses of oxides and oxynitrides, this method's mean error, and its root-mean-square error in a change, were: density 1% low and 5% (45 cases); Young's modulus 18% low and 21% (29 cases); index 1% high and 3% (34 cases); dielectric constant κ 3% low and 37% (76 cases); Tauc gap 13% low and 23% (31 cases, and 1 with no value). Over amorphous materials of all sorts, they were 1% high and 2% for 50 bond lengths, and 1% high and 13% for 53 coordination numbers. No formation energy or thermal conductivity was compared.", "properties": {"density": {"bar": "met", "least_change_taken_as_resolved": "12%"}, "Young's modulus": {"bar": "missed, with an error in a change of 21% (23% among films), against a bar of 11% and 64% for predicting no change", "least_change_taken_as_resolved": "26%"}, "refractive index": {"bar": "missed, with an error in a change of 4.1% among films, against a bar of 3.5% and 19% for predicting no change", "least_change_taken_as_resolved": "7%"}, "dielectric constant κ": {"bar": "missed, with an error in a change of 37% (45% among films), against a bar of 15% and 90% for predicting no change", "least_change_taken_as_resolved": "45%"}, "Tauc gap": {"bar": "missed, with an error in a change of 23%, against a bar of 9% and 39% for predicting no change", "least_change_taken_as_resolved": "26%"}, "mean bond length": {"bar": "missed, with an error in a change of 2.7% among films, against a bar of 2% and 22% for predicting no change", "least_change_taken_as_resolved": "4%"}, "mean coordination number": {"bar": "missed, with an error in a change of 13% (15% among films), against a bar of 10% and 69% for predicting no change", "least_change_taken_as_resolved": "17%"}}}, "atoms_in_the_cell": {"Al": 17, "N": 29, "O": 30, "Si": 24}, "density_g_per_cm3": 3.111, "youngs_modulus_gpa": 196.768, "mean_coordination": 4.122, "mean_bond_length_angstrom": 1.77, "formation_energy_ev_per_atom": -2.07, "bulk_modulus_gpa": 138.13, "shear_modulus_gpa": 77.923, "failures": [], "structure_from_the_learned_potential": {"cubic_cell_side_angstrom": 10.276, "positions_angstrom": {"Al": [[6.584, 3.586, 7.382], [8.779, 8.805, 10.203], [4.875, 10.216, 5.106], [2.141, 5.577, 0.866], [3.809, 8.744, 7.734], [3.103, 3.838, 2.978], [0.308, 0.708, 9.769], [9.596, 2.068, 6.907], [0.918, 1.414, 2.175], [3.227, 3.649, 9.034], [1.181, 8.453, 8.668], [2.158, 1.174, 7.554], [7.974, 0.938, 1.591], [8.518, 4.136, 8.957], [6.767, 9.331, 6.72], [3.456, 0.17, 10.209], [3.037, 10.24, 2.921]], "N": [[1.226, 4.308, 1.939], [9.213, 3.751, 0.273], [5.648, 6.527, 9.183], [5.312, 6.398, 3.711], [3.002, 8.389, 2.363], [7.803, 7.404, 3.094], [4.218, 7.15, 6.799], [5.324, 2.495, 6.812], [5.049, 10.05, 6.96], [1.599, 9.6, 10.116], [8.189, 2.61, 7.969], [5.329, 7.411, 1.446], [8.707, 0.5, 10.128], [1.318, 5.992, 6.201], [2.814, 1.989, 6.013], [4.059, 4.107, 4.691], [2.149, 9.565, 7.228], [4.394, 9.048, 9.48], [6.781, 5.179, 1.321], [4.999, 1.465, 4.131], [3.486, 1.634, 8.83], [0.657, 0.81, 5.185], [8.687, 2.143, 5.186], [1.003, 3.789, 4.598], [1.059, 1.956, 0.497], [2.305, 1.957, 3.231], [9.629, 8.169, 8.704], [8.945, 4.106, 3.026], [0.145, 6.413, 3.63]], "O": [[9.811, 8.5, 1.545], [7.187, 9.899, 2.426], [1.444, 7.114, 0.668], [7.962, 0.065, 7.452], [6.77, 4.13, 4.523], [3.19, 9.775, 4.691], [3.227, 4.671, 7.62], [0.458, 3.436, 7.225], [9.298, 7.361, 6.104], [1.065, 8.445, 4.932], [8.666, 5.653, 8.138], [4.425, 3.221, 2.067], [1.704, 4.37, 9.796], [8.784, 9.621, 4.469], [6.656, 4.158, 9.101], [0.418, 1.136, 8.055], [6.645, 2.021, 1.777], [4.277, 4.484, 10.16], [4.171, 0.63, 1.607], [9.218, 6.069, 1.283], [6.359, 9.15, 4.908], [7.104, 8.512, 10.146], [1.324, 10.009, 2.367], [6.028, 5.224, 6.557], [3.267, 5.659, 2.244], [2.285, 7.128, 8.418], [7.057, 7.627, 7.243], [9.448, 1.236, 2.728], [6.165, 1.181, 9.08], [9.12, 4.71, 5.64]], "Si": [[0.368, 7.052, 5.227], [7.761, 1.078, 8.732], [4.33, 2.572, 5.396], [0.623, 3.538, 0.508], [5.769, 5.101, 10.133], [7.494, 8.995, 3.679], [5.155, 1.859, 2.408], [2.782, 6.161, 7.208], [6.455, 6.552, 2.39], [4.989, 1.248, 7.93], [5.431, 5.057, 4.77], [1.562, 8.612, 1.353], [8.412, 4.642, 1.484], [1.689, 2.194, 4.767], [4.045, 7.085, 2.53], [1.765, 9.714, 5.57], [9.391, 0.852, 4.371], [8.332, 3.703, 4.569], [0.288, 4.685, 3.286], [8.784, 7.175, 7.641], [9.383, 7.163, 2.443], [0.461, 4.514, 6.059], [5.563, 8.02, 10.13], [5.662, 6.584, 7.485]]}}, "structure_relaxed_by_dft": {"cubic_cell_side_angstrom": 10.253, "positions_angstrom": {"Al": [[6.536, 3.597, 7.394], [8.762, 8.773, 10.177], [4.865, 10.183, 5.081], [2.314, 5.503, 0.795], [3.794, 8.718, 7.714], [3.102, 3.837, 2.977], [0.307, 0.693, 9.748], [9.556, 2.075, 6.91], [0.907, 1.4, 2.171], [3.171, 3.656, 9.002], [1.182, 8.437, 8.629], [2.131, 1.199, 7.524], [7.961, 0.931, 1.592], [8.416, 4.144, 8.993], [6.756, 9.328, 6.692], [3.443, 0.176, 10.18], [3.019, 10.243, 2.916]], "N": [[1.273, 4.291, 1.901], [9.16, 3.711, 0.293], [5.644, 6.517, 9.156], [5.32, 6.429, 3.736], [3.028, 8.395, 2.391], [7.799, 7.382, 3.083], [4.228, 7.144, 6.755], [5.322, 2.483, 6.786], [5.033, 10.035, 6.935], [1.611, 9.568, 10.078], [8.144, 2.635, 7.976], [5.302, 7.356, 1.428], [8.685, 0.495, 10.11], [1.343, 5.971, 6.172], [2.82, 1.984, 5.989], [4.077, 4.096, 4.666], [2.142, 9.553, 7.219], [4.387, 9.038, 9.449], [6.737, 5.152, 1.343], [4.998, 1.457, 4.104], [3.469, 1.657, 8.81], [0.66, 0.797, 5.169], [8.659, 2.133, 5.195], [1.041, 3.786, 4.558], [1.046, 1.949, 0.493], [2.313, 1.923, 3.215], [9.613, 8.141, 8.678], [8.951, 4.081, 3.029], [0.154, 6.397, 3.609]], "O": [[9.794, 8.452, 1.495], [7.166, 9.879, 2.433], [1.544, 7.051, 0.688], [7.942, 0.087, 7.434], [6.778, 4.152, 4.503], [3.183, 9.757, 4.685], [3.271, 4.671, 7.593], [0.51, 3.388, 7.178], [9.271, 7.309, 6.088], [1.056, 8.423, 4.93], [8.553, 5.637, 8.139], [4.404, 3.215, 2.019], [1.637, 4.347, 9.702], [8.763, 9.587, 4.483], [6.512, 4.106, 9.141], [0.393, 1.117, 8.037], [6.641, 2.026, 1.757], [4.074, 4.673, 10.208], [4.165, 0.631, 1.59], [9.18, 6.024, 1.278], [6.337, 9.116, 4.894], [7.09, 8.494, 10.136], [1.316, 9.97, 2.333], [6.024, 5.211, 6.549], [3.249, 5.654, 2.341], [2.305, 7.136, 8.37], [7.04, 7.631, 7.228], [9.421, 1.22, 2.733], [6.142, 1.181, 9.065], [9.132, 4.687, 5.64]], "Si": [[0.369, 7.022, 5.208], [7.739, 1.088, 8.728], [4.335, 2.568, 5.376], [0.608, 3.536, 0.492], [5.68, 5.131, 10.164], [7.482, 8.96, 3.679], [5.146, 1.858, 2.386], [2.803, 6.156, 7.168], [6.442, 6.538, 2.397], [4.972, 1.248, 7.906], [5.431, 5.062, 4.762], [1.615, 8.568, 1.335], [8.37, 4.6, 1.505], [1.693, 2.177, 4.745], [4.044, 7.075, 2.569], [1.761, 9.691, 5.563], [9.364, 0.843, 4.381], [8.331, 3.693, 4.569], [0.323, 4.679, 3.243], [8.748, 7.153, 7.628], [9.375, 7.136, 2.416], [0.501, 4.486, 6.03], [5.548, 8.01, 10.106], [5.66, 6.578, 7.461]]}}, "run_times": ["melt and quench on the learned potential PET-MAD-S 1.6 (with VASP's single points, to correct its pressure), 6 runs (95 to 100 atoms): 4,828 to 6,425 s each on 4 vCPUs (AMD EPYC).", "r²SCAN+rVV10 relaxation in VASP, 6 runs (95 to 100 atoms): 164 to 657 s each on 16 vCPUs (AMD EPYC, Intel Xeon).", "r²SCAN response to a field in VASP, 4 runs (95 to 100 atoms): 404 to 1,115 s each on 16 vCPUs (AMD EPYC, Intel Xeon).", "r²SCAN+rVV10 force constants in VASP, 4 runs (95 to 100 atoms): 310 to 602 s each on 16 vCPUs (AMD EPYC, Intel Xeon).", "r²SCAN+rVV10 elastic constants in VASP, 5 runs (100 atoms): 462 to 1,228 s each on 16 vCPUs (AMD EPYC, Intel Xeon).", "HSE06 levels in VASP, 4 runs (95 to 100 atoms): 92 to 183 s each on 16 vCPUs (AMD EPYC, Intel Xeon).", "r²SCAN optical spectrum in VASP, 4 runs (95 to 100 atoms): 316 to 726 s each on 16 vCPUs (AMD EPYC, Intel Xeon).", "r²SCAN+rVV10 elastic constants in VASP, with no result: 852 s on 16 vCPUs (AMD EPYC)."]}